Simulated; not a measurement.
{"step": "SiH2Cl2* → SiH2Cl* + Cl*", "covered_by": "CH2CHCH2*, 3 in the cell, or 2.9 a nm²", "face": "δ-Ni₂Si(100)", "about": "Part of a network of reactions for the thermal atomic layer deposition of Ni2Si on itself. The slab was cut from the crystal at rev-vdW-DF2's lattice (a = 5.016, b = 3.715, c = 7.040 Å), and is 6.9 Å thick, with its lowest 44% of atoms held and Ni outermost. In rev-vdW-DF2 it had the lowest surface energy, by only 1 to 3%, of 57 endings of 9 low-index faces that aren't polar, each in its smallest cell, at chemical potentials midway between those of the film's equilibria with its two neighbouring solids. In rev-vdW-DF2's tests of this slab with Cl, CO and an adatom, a finer k-mesh than the energies' moved an energy of adsorption by up to 0.007 eV (0.5%), a wider cell (where the site was the same) by 0.009 eV (0.7%), and more held layers by 0.07 eV (5.0%), where the percentages are of those energies' mean size. The film is taken to be this form of the crystal, though it may grow in another, or be amorphous.", "method": "Plane-wave PAW DFT in our DFT code. rev-vdW-DF2 made the structures and vibrations, from starts that learned potentials proposed, and r²SCAN+rVV10, optB88-vdW and RPBE are single points on those structures. optB88-vdW is close kin to rev-vdW-DF2, so their agreement shows little. RPBE has no dispersion, so it binds large fragments too weakly, to the slab and to each other. A star marks what is adsorbed. Energies are electronic, with no zero-point energy unless they say so. PET-MAD ran with D3 dispersion. The slab is Ni48Si24, with its lowest 32 atoms held, in a cell of 1.05 nm² by 25 Å, with a dipole correction. Its k-mesh is 2×2 shifted for structures and 3×3 for energies, which are extrapolated from a Gaussian smearing of 0.2 eV. Each energy had a search for lower electronic states. rev-vdW-DF2's also tested for a magnet, and the other methods have spin only where it found one. In a bond or a structure the slab's atoms are marked (s) and the layer's (l), and z is from the slab's highest atom under the layer alone. Atoms count as bonded within 1.22 times the sum of their covalent radii plus 0.1 Å, and hollows of different stacking aren't told apart. Wavenumbers are with the slab held still, so by the reduced mass the stretch of a bond to one of its atoms is too low, by up to about half where that atom is much the lighter. The layer is held still too, so the stretch of a heavy atom's bond to one of its light atoms can be several times too low. The layer's copies are spectators, and whatever the equation names is added to them. Every structure has that same count, which stay whole on the slab but are arranged anew, and its energy is taken against the layer alone, as its own search arranged it, which needn't be the lowest way. What is added can squeeze the spectators into the rest of a small cell, which can cost more than on a wide face at this coverage. Only a metal atom that is added, bare or in a complex, may bond to spectators, and not if one of its ligands is their like. Any other bond to one counts as another species, and so as another step. Whether such a layer would form, or last at a process's temperature, isn't tested here. Each reactant and product is at its lowest found, in a cell of its own with the whole layer. But SiH2Cl2* was sought by landing the free molecule, so a lower form may lie behind a barrier. A path may pass through such a form, and the values still count from the given one.", "the_layer_alone_in_rev-vdW-DF2": {"copies_by_their_bonds": {"C to 1 Ni (×3)": 3}}, "search": "The learned potential PET-MAD began 18 scans and 40 guesses with the bonds half made, tried tops in 80 further arrangements of the spectators, and refined the lowest. DFT tried 3 of its lowest paths, and a lower one may exist. Moves between sites, of the spectators too, are taken to be faster than the step.", "known_errors": ["Against 15 barriers of small molecules on Ru, Rh, Ir and NiAl, derived from measurements (three are those of functionals that match molecular beams, one of them RPBE), the mean absolute error was 0.41 eV (46% of the mean size) in rev-vdW-DF2, 0.50 (55%) in r²SCAN+rVV10, 0.35 (39%) in optB88-vdW and 0.16 (18%) in RPBE. On average rev-vdW-DF2 put the 7 from the gas 0.56 eV (77%) too low, the 5 splittings on the surface 0.29 eV (31%) too low and the 3 recombinations 0.28 eV (22%) too high. In rev-vdW-DF2, 29 differences between them of over 0.2 eV (0.87 on average) were 58% off, and 86% had the right sign. So rev-vdW-DF2 missed our pass mark (0.2 eV and 25%, with differences under 50% off and 85% right in sign). RPBE met it. Trends between faces are barely tested. No measured case had a halogen, a precursor or a large ligand, or was on Mo or a silicide.", "That check is of clean faces. Among spectators only two values were checked, water's binding among O on Ru and CO's barrier to burning among O on Rh (with 0.44 of a layer, against the measured 0.5), and the mean absolute error was 0.18 eV (20% of the mean size) in rev-vdW-DF2, 0.33 (37%) in r²SCAN+rVV10, 0.18 (21%) in optB88-vdW and 0.27 (30%) in RPBE. These are too few for a pass.", "A lower arrangement may exist. A fragment that is no step's reactant has seldom had such a start.", "Of 161 random states and tops on covered faces, a search twice as long from another seed found one lower by over 0.1 eV for 29 (18%), by 1.12 eV at most, and only a higher one for 25. It found one for 1 of the 2 that had none.", "In 14 random cases with no spin in the narrower cells, VASP's r²SCAN+rVV10 gave the saddles' heights over their two ends within 0.008 eV of this program's on average (1.0% of their mean size), and 0.04 eV at worst."], "outcome": "The top is a saddle that was converged on DFT's forces, with a negative curvature along its mode. DFT relaxations from its two sides gave the structures before and after it. Those could stop at 0.05 eV/Å, so either may be a shelf and no true minimum.", "top_above_the_reactants_eV": {"covered": {"rev-vdW-DF2": 1.01, "r²SCAN+rVV10": 1.06, "optB88-vdW": 0.99, "RPBE": 1.12, "range": "0.13 eV, 12% of their mean size (0.07 eV without RPBE)"}, "clean": {"rev-vdW-DF2": 0.57, "r²SCAN+rVV10": 0.66, "optB88-vdW": 0.6, "RPBE": 0.69}}, "top_above_the_free_molecule_eV": {"covered": {"rev-vdW-DF2": -0.28, "r²SCAN+rVV10": -0.5, "optB88-vdW": -0.21, "RPBE": 1.07, "range": "1.57 eV, 305% of their mean size (0.29 eV without RPBE)", "signs": "differ, but only by RPBE's"}, "clean": {"rev-vdW-DF2": -1.28, "r²SCAN+rVV10": -1.49, "optB88-vdW": -1.13, "RPBE": -0.33}}, "top_above_the_products_eV": {"covered": {"rev-vdW-DF2": 1.19, "r²SCAN+rVV10": 1.26, "optB88-vdW": 1.22, "RPBE": 1.14, "range": "0.12 eV, 10% of their mean size (0.07 eV without RPBE)"}, "clean": {"rev-vdW-DF2": 1.12, "r²SCAN+rVV10": 1.32, "optB88-vdW": 1.05, "RPBE": 1.06}}, "reaction_energy_eV": {"covered": {"rev-vdW-DF2": -0.19, "r²SCAN+rVV10": -0.2, "optB88-vdW": -0.23, "RPBE": -0.02, "range": "0.21 eV, 131% of their mean size (0.04 eV without RPBE)", "signs": "too near zero to tell"}, "clean": {"rev-vdW-DF2": -0.55, "r²SCAN+rVV10": -0.66, "optB88-vdW": -0.45, "RPBE": -0.37}}, "rise_of_the_top_from_the_clean_face_eV": {"rev-vdW-DF2": 1.0, "r²SCAN+rVV10": 0.99, "optB88-vdW": 0.91, "RPBE": 1.4, "range": "0.49 eV, 46% of their mean size (0.09 eV without RPBE)", "signs": "agree"}, "entrance": "PET-MAD pressed the molecule through the layer onto the slab and lifted it off in several ways, and DFT relaxed only the highest point of the lowest one or two, with the height of its centre held and springs that keep its bonds from stretching far, which can raise it. A point whose layer then moved by over 0.8 Å is passed over, so the easiest way in may be lower. It lay 4.6 Å from the slab, and at -0.26 eV against the free molecule in rev-vdW-DF2. So no clear barrier over the gas was seen, but the potential may hide one further in. The layer moved by up to 0.3 Å in that relaxation, so a point further in may lie higher.", "rates": {"about": "By transition-state theory, at kT/h over the highest in free energy of the top and the two sides, with no tunnelling, diffusion or count of equivalent paths. Where two fragments meet, a constant is per site, and is to be multiplied by both coverages. The adsorbate's atoms vibrate harmonically on a rigid slab, with imaginary modes and those under 50 cm⁻¹ raised to that, which understates the entropy of what is loosely bound. They leave out the layer's own vibrations and the entropy of its arrangements.", "°C": [200, 300, 400], "forward": {"rev-vdW-DF2_zero_point_change_to_the_top_eV": -0.03, "rev-vdW-DF2_prefactor_over_the_top_at_300_°C_per_s": "5.0e+12", "log10_rate_constant_per_s": {"rev-vdW-DF2": [2.2, 4.1, 5.4], "r²SCAN+rVV10": [1.7, 3.6, 5.0], "optB88-vdW": [2.4, 4.3, 5.6], "RPBE": [1.1, 3.2, 4.6], "range": [1.3, 1.1, 1.0], "range_without_RPBE": [0.7, 0.7, 0.6]}}, "backward": {"rev-vdW-DF2_zero_point_change_to_the_top_eV": -0.06, "rev-vdW-DF2_prefactor_over_the_top_at_300_°C_per_s": "3.6e+12", "log10_rate_constant_per_s": {"rev-vdW-DF2": [0.4, 2.6, 4.1], "r²SCAN+rVV10": [-0.3, 2.0, 3.6], "optB88-vdW": [0.2, 2.4, 3.9], "RPBE": [1.0, 3.1, 4.5], "range": [1.3, 1.1, 0.9], "range_without_RPBE": [0.7, 0.6, 0.5]}}, "from_the_gas": {"about": "Of an ideal gas that is trapped at every collision, and then either leaves or takes this step, on 15 sites a nm². It assumes a free way to where the path begins, which may be a ready hole in the layer, so the real chance may be orders of magnitude lower.", "collisions_per_site_and_s_at_10_Pa": [8000.0, 7300.0, 6700.0], "log10_chance_per_collision_if_the_way_in_is_free": {"rev-vdW-DF2": [-1.4, -1.8, -2.1], "r²SCAN+rVV10": [0.0, -0.2, -0.6], "optB88-vdW": [-2.1, -2.4, -2.6], "RPBE": [-15.7, -13.7, -12.2], "range": [15.7, 13.5, 11.6], "range_without_RPBE": [2.1, 2.2, 2.0]}}}, "in_rev-vdW-DF2": {"apart": {"SiH2Cl2*": "Si to 2 Ni; H to 1 Ni (×2)", "Cl*": "Cl to 1 Ni and 1 Si", "SiH2Cl*": "Si to 2 Ni; H to 1 Ni"}, "along_the_path": {"before": {"eV_against_the_top_on_the_structures_mesh": -0.71, "parting_Cl1–Si2_Å": 2.11, "bonded": "Si to 2 Ni and 1 Si; H to 1 Ni (×2)"}, "top": {"eV_against_the_top_on_the_structures_mesh": 0.0, "parting_Cl1–Si2_Å": 3.08, "bonded": "Cl to 1 Ni; Si to 3 Ni and 1 Si; H to 1 Ni (×2)"}, "after": {"eV_against_the_top_on_the_structures_mesh": -0.29, "parting_Cl1–Si2_Å": 4.27, "bonded": "Cl to 1 Ni and 1 Si; Si to 3 Ni and 1 Si; H to 1 Ni (×2)"}}, "at_the_top": {"bonds_to_the_slab_Å": {"Cl1–Ni(s)": [2.27], "Si2–Ni(s)": [2.17, 2.21, 2.73], "Si2–Si(s)": [2.82], "H3–Ni(s)": [1.52], "H4–Ni(s)": [1.58]}, "own_bonds_Å": {"Si2–H3": 1.8, "Si2–H4": 1.72, "Si2–Cl5": 2.09}, "bader_charge_e": -0.35, "bader_charges_e": {"Cl1": -0.56, "Si2": 1.61, "H3": -0.27, "H4": -0.39, "Cl5": -0.73}, "work_function_eV": {"the_layer_alone": 4.24, "with_it": 4.81}, "wavenumbers_cm-1": "116i 65 109 117 146 184 214 302 378 429 506 744 910 1583 1801", "to_the_nearest_spectators_Å": ["Cl1–H(l) 2.64", "Cl1–C(l) 3.20", "Cl1–H(l) 3.35"], "structure_Å": "Cl1 0.00 0.00 1.65; Si2 -2.61 -1.57 1.17; H3 -1.14 -2.58 1.42; H4 -3.10 0.07 1.38; Cl5 -3.21 -2.21 3.07; Ni(s) 0.53 -0.77 -0.42; Ni(s) -3.30 -2.17 -1.40; Si(s) -1.60 -0.47 -1.23; Ni(s) -3.71 -0.11 -0.07; Ni(s) -1.25 -2.68 -0.10; H(l) -1.05 2.42 1.70; C(l) 2.61 -1.51 2.71; H(l) 2.78 1.71 2.41"}}, "doubts": ["Some of these results are doubtful; see the notes after them."], "notes_on_the_results": {"doubts": ["On PET-MAD 42 of 112 starts of SiH2Cl2* on the clean face broke up, so it may split as it lands. Its state is only the lowest that stayed whole."]}, "run_times": ["a search for a fragment's layers with the learned potential PET-MAD (152 atoms): 7,235 s on 16 vCPUs (AMD EPYC).", "anneals by molecular dynamics, and relaxations with a learned potential, and not DFT (96 atoms): 108 s on one shared H100.", "relaxations with a learned potential, and not DFT (96 atoms): 2 s on one shared H100.", "rev-vdW-DF2 relaxation of a slab in our DFT code, 5 runs (96 atoms): 134 to 288 s each on 16 vCPUs (AMD EPYC, Intel Xeon).", "rev-vdW-DF2 single point on a slab in our DFT code, with a search for lower electronic states, 3 runs (96 to 101 atoms): 38 to 439 s each on 16 vCPUs (AMD EPYC, Intel Xeon).", "a search for a fragment's poses with the learned potential PET-MAD (77 atoms): 898 s on 16 vCPUs (AMD EPYC).", "a search for a step's saddles with the learned potential PET-MAD, 2 runs (77 to 101 atoms): 865 to 1,227 s each on 16 vCPUs (AMD EPYC).", "a search for a fragment's poses among spectators with the learned potential PET-MAD (101 atoms): 865 s on 16 vCPUs (AMD EPYC).", "rev-vdW-DF2 search for a saddle and its ends in our DFT code, with the learned potential PET-MAD choosing the steps (101 atoms): 772 s on 16 vCPUs (AMD EPYC).", "r²SCAN+rVV10 single point on a slab in our DFT code, with a search for lower electronic states, 2 runs (96 to 101 atoms): 183 to 217 s each on 16 vCPUs (AMD EPYC, Intel Xeon).", "optB88-vdW single point on a slab in our DFT code, with a search for lower electronic states, 2 runs (96 to 101 atoms): 53 to 65 s each on 16 vCPUs (AMD EPYC).", "RPBE single point on a slab in our DFT code, with a search for lower electronic states, 2 runs (96 to 101 atoms): 63 to 67 s each on 16 vCPUs (AMD EPYC, Intel Xeon).", "rev-vdW-DF2 force constants of an adsorbate by finite differences in our DFT code (101 atoms): 1,066 s on 16 vCPUs (Intel Xeon)."]}